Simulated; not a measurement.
{"formula": "Cs2WBrF6", "space_group": "C2/m", "property": "relaxed structure and formation energy", "method": {"name": "r²SCAN+U (U = 3 eV on W)", "program": "dft", "known_error": "On oxides and halides with a U in our tests, it missed measured formation enthalpies by 0.03 eV per atom and volumes by 1% on average. Its competing phases and elements may have used any of our builds. Put on one zero, their energies agreed within 0.13 meV per atom in nine of ten, but about one magnetic run in fifty ended in another state."}, "notes": ["The values with spin–orbit coupling rest on a further run, with no atom moved and the spins started along c. All the others leave it out.", "The hull is built from a list of measured and predicted phases of these elements, in the same method. Most of those were relaxed by a learned potential and then loosely by DFT, which in a few left the potential's cell as it was.", "The energies of the metals with a U, and of O₂, F₂ and Cl₂, each have a shift that is fitted to measured formation enthalpies.", "In our tests on fluorides of Cr and Co, the method favoured the metal's higher valence by about 0.2 eV per metal atom, which bears on the energy above the hull.", "A label such as F1 counts that element's sites, in the structure's order.", "The formation energy is relative to bcc Cs, W's fitted energy, solid Br₂ and F₂'s fitted energy.", "Our list of phases has no other structure of this formula, so none was compared.", "The formation energy isn't corrected for spin–orbit coupling.", "The gap in r²SCAN+U may be too narrow, but a U on Mo or W can also open a gap in a crystal that is really a metal.", "The magnetic orders were compared without spin–orbit coupling, which is strong on W, and can change which is lowest.", "r²SCAN+U can choose the wrong magnetic order, or give one to a crystal that really has none.", "A U can give moments to a compound with one d electron that really has none, as it does the metal SrVO₃, and VO₂, whose ions really pair."], "caution": "Some of these results are doubtful; see the notes after them.", "structure": {"cell": {"a": 10.917, "b": 5.658, "c": 8.205, "beta": 112.33}, "sites": [["Cs", "4i", 0.2245, 0, 0.6851], ["W", "2a", 0, 0, 0], ["Br", "2d", 0, 0.5, 0.5], ["F", "4i", 0.1115, 0, 0.248], ["F", "8j", 0.1108, 0.2287, 0.9591]], "relaxed_in": "r²SCAN+U (U = 3 eV on W)", "before_relaxation": {"source": "a calculated one from the Alexandria database", "space_group": "P-1", "cell": {"a": 5.761, "b": 6.327, "c": 8.424, "alpha": 110.68, "beta": 90.48, "gamma": 116.59}, "sites": [["Cs", "2i", 0.218, 0.4329, 0.6827], ["W", "1a", 0, 0, 0], ["Br", "1f", 0.5, 0, 0.5], ["F", "2i", 0.1088, 0.2204, 0.2496], ["F", "2i", 0.1216, 0.7797, 0.0371], ["F", "2i", 0.3391, 0.2222, 0.965]]}}, "values": {"formation_energy_eV_per_atom": -2.756, "energy_above_hull_meV_per_atom": 25, "band_gap_eV": 2.0, "gap_is_direct": false, "least_direct_gap_eV": 2.06, "density_g_per_cm3": 4.56, "volume_Å3_per_atom": 23.44, "magnetic_order": "ferromagnetic", "kind_of_order_is_decided_in_this_method": false, "net_moment_μB_per_formula_unit": 1.0, "band_gap_with_spin_orbit_eV": 1.93, "dimensions_of_bonding": 3, "is_polar": false, "nearest_neighbours_Å": {"W–F": 1.89, "Cs–F": 3.18, "Cs–Br": 3.67}, "neighbours": {"Cs": "7 F at 3.18 to 3.32 Å and 3 Br (2 at 3.67 and 1 at 3.85 Å) [1 more F at 3.91 Å]", "W": "6 F (4 at 1.89 and 2 at 1.93 Å) [WF₆ octahedron, angles 87 to 93°]", "Br": "6 Cs (4 at 3.67 and 2 at 3.85 Å)", "F1": "1 W at 1.93 Å and 3 Cs (2 at 3.28 and 1 at 3.32 Å)", "F2": "1 W at 1.89 Å and 2 Cs at 3.18 and 3.22 Å"}, "lowest_mixture_of_other_formulas": [{"formula": "CsWF6", "space_group": "R-3", "share_of_atoms": 0.8, "formation_energy_eV_per_atom": -2.97, "structure_is_from": "our own calculations"}, {"formula": "CsBr", "space_group": "Pm-3m", "share_of_atoms": 0.2, "formation_energy_eV_per_atom": -2.027, "structure_is_from": "the Materials Project"}], "energy_above_that_mixture_meV_per_atom": 25}, "notes_on_the_results": {"notes": ["DFT reaches this structure both by itself and after a learned potential has taken the relaxation's first steps. No distortion of lower symmetry was looked for, except any that an order of spins or orbitals brings, so the crystal may be unstable against one.", "The lowest orders that were compared lie within 1 meV per magnetic atom of each other, so in this method the crystal would order only below about 10 K, if at all, unless other pairs of spins couple more strongly.", "The crystal's relaxation began in space group P-1 with 10 atoms in the primitive cell, and ended within 0.03 Å of the higher symmetry of space group C2/m.", "The magnetic order is undecided, since the lowest states are too close to rank with confidence.", "Occupations of the d shells' natural orbitals, out of 1 for each spin, with U = 3 eV on W: W, majority 0.98, 0.32, 0.31, 0.25 × 2 and minority 0.31, 0.30, 0.23 × 2, 0.19.", "The electrons with a U may settle in several states, and this is the lowest that a search found in this cell.", "The band gap is indirect, from the zone-boundary point k = (0.5, 0.5, 0) to the zone-boundary point k = (1, 0, 0). Both edges of the gap belong to the majority spin. The least direct gap within one spin lies at the zone-boundary point k = (0.5, 0.5, 0). Here k is in the reciprocal axes of the conventional cell."]}, "run_times": {"relaxation_and_ground_state": ["The learned potential PET-MAD, first guess at the structure, which DFT may not use (10 atoms): 10 s on 4 vCPUs (AMD EPYC).", "r²SCAN+U single point, 8 runs (10 atoms): from 11 s (32 k-points, light settings) to 52 s (48 k-points, spin-polarised) on 4 vCPUs (Intel Xeon), summing to 3.5 min.", "r²SCAN+U single point, 5 runs (20 atoms, 16 k-points, spin-polarised, light settings): 6 to 22 s each on 16 vCPUs, summing to 64 s.", "r²SCAN+U search for the lowest filling of the orbitals, 3 runs (10 atoms, 12 k-points, spin-polarised, light settings): 18 s to 4.7 min each on 4 vCPUs (Intel Xeon), summing to 6.9 min.", "r²SCAN+U relaxation, 5 runs (spin-polarised): from 15 s (10 atoms, 36 k-points, 5 steps) to 60 s (20 atoms, 24 k-points, 13 steps) on 16 vCPUs, summing to 3.0 min.", "r²SCAN+U single point with band energies, 2 runs (10 atoms, 168 k-points, spin-polarised): 23 s (bands at 88 k-points) and 27 s (bands at 191 k-points) on 16 vCPUs (Intel Xeon).", "r²SCAN+U single point with band energies (10 atoms, 32 k-points, bands at 14 k-points, spin-polarised): 22 s on 4 vCPUs (Intel Xeon).", "r²SCAN+U+SOC single point with band energies (10 atoms, 32 k-points, bands at 14 k-points): 8 s on 16 vCPUs (AMD EPYC).", "Together these used 2.1 vCPU-hours."]}}